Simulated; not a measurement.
{"formula": "LaAs2P3", "space_group": "P2_1/m", "property": "point defect", "of": {"defect": "As vacancy"}, "method": {"name": "HSE06 supercell at one k-point, with the atoms held where r²SCAN left them after a search in PBEsol, and corrected for its size", "program": "VASP 6.6.1, with our DFT code for the band gap and the permittivities, and pydefect 0.10.1 for the correction", "known_error": "This sort of defect wasn't checked systematically, but donors' levels deeper than 0.1 eV were 0.3 eV from measured ones on average, and anion vacancies' 0.5 eV; those tests had no host whose gap r²SCAN closes."}, "notes": ["Charges from +1 to −3 were calculated, in a supercell of 48 atoms whose images lie 9.9 Å apart. There, at one mean-value k-point, away from Γ, VASP relaxed 20 defect structures with PBEsol, and then, with r²SCAN, the best at each charge that the defect held. A relaxation stops, often at its first step in the second functional, once it is predicted to gain under 4 meV more in the first or 8 meV in the second, and that gain is counted. One that runs out of steps may have up to 50 meV left. The size correction (after Kumagai and Oba) uses a static permittivity of 15 to 20 by axis, from our DFT code's perturbation theory with r²SCAN. That functional gives this crystal next to no gap, so the permittivity is a rough one, from a coarse k-mesh that avoids the points of high symmetry, and with the response to a field in HSE06.", "VASP then ran HSE06 on one of the defect's structures and on the perfect cell, with the atoms held. Those are the states that were stable in r²SCAN or might become so, and the hybrid hasn't tested any other charge. The valence-band top is the perfect cell's highest level, moved by r²SCAN's step from its k-point to the true top, and the gap of 0.1 eV is HSE06's by our DFT code."], "caution": "Some of these results are doubtful; see the notes after them.", "structure": {"cell": {"a": 4.967, "b": 9.854, "c": 5.771, "beta": 107.26}, "sites": [["La", "2e", 0.0807, 0.25, 0.3861], ["As", "4f", 0.2785, 0.5517, 0.3778], ["P", "2e", 0.2837, 0.25, 0.9325], ["P", "4f", 0.3841, 0.593, 0.0219]], "relaxed_in": "r²SCAN", "starting_structure": "a calculated one, made by putting other elements into a structure from the Materials Project or the Crystallography Open Database and relaxing it with the learned potential PET-OMat"}, "values": {"host_band_gap_eV": 0.09, "stable_charges": [0, -1], "transition_levels": [{"charges": "0/-1", "above_valence_band_eV": 0.02, "below_conduction_band_eV": 0.07, "kind": "shallow acceptor"}]}, "ground_state": {"method": "r²SCAN", "program": "our DFT code", "energy_above_hull_meV_per_atom": 11, "magnetic_order": "none"}, "notes_on_the_results": {"notes": ["As the Fermi level rises through the gap, the defect's charge goes from 0 to −1. (0/−1) is shallow: no deeper state of its hole was found, and a hydrogen-like model with a calculated band mass of 0.45 free-electron masses binds it by roughly 0.019 eV. No positive state was found to be stable in the gap.", "Counting from the valence-band top, the study from r²SCAN's energies, in the same gap, has (0/−1) shallow, about 0.019 eV from the valence-band top by a hydrogen-like model.", "At a charge of −1, its nearest P (at first 2.30 Å away) moves about 0.15 Å inwards, and its nearest As (at first 2.45 Å away) moves about 0.45 Å inwards.", "At the higher charges, the vacancy's holes can bond the anions around it in many ways. So further starting structures brought those anions together, or moved one towards the empty site. The most promising new structures, if any, were also relaxed in r²SCAN, and count where it finds them clearly lower. A still lower one isn't ruled out. Much of the conduction-band bottom lies on La, whose 4f levels r²SCAN misplaces, so the defect's levels are less sure than usual.", "With so narrow a gap in r²SCAN the bands are far from parabolic, so the band mass is rough, and so is a shallow level's depth.", "A shallow level's depth isn't the hybrid's own, since the model takes its mass and permittivity from the study in r²SCAN. The level (0/−1) lies so near the conduction-band bottom that the charge −1 may not be stable.", "In r²SCAN the crystal's bands meet or nearly do, so its step to the valence-band top is rough.", "The remaining notes are on the crystal's structure and ground state.", "The ground state's bands, in r²SCAN, touch or overlap only slightly, and that functional can close a real gap."]}, "run_times": {"this_property": ["Our DFT code, r²SCAN single point (12 atoms, 40 k-points): 13 s on 4 vCPUs (Intel Xeon Platinum 8259CL).", "Our DFT code, HSE06 single point with band energies, 2 runs (12 atoms, 72 k-points): 3.0 min (bands at 5 k-points) and 4.8 min (bands at 4 k-points) on 16 vCPUs (AMD EPYC).", "Our DFT code, r²SCAN single point with band energies (12 atoms, 90 k-points, bands at 4 k-points): 10 s on 4 vCPUs (AMD EPYC 9R45).", "Our DFT code, r²SCAN DFPT permittivity and Born charges with their ground state (12 atoms, 40 k-points): 28 min on 4 vCPUs (Intel Xeon Platinum 8259CL).", "Our DFT code, HSE06 DFPT permittivity and Born charges with their ground state (12 atoms, 40 k-points): 54 min on 32 vCPUs (Intel Xeon).", "Our DFT code, r²SCAN DFPT Γ-point phonons with their ground state (12 atoms, 40 k-points): 45 min on 4 vCPUs (Intel Xeon 6975P-C).", "pydefect, finite-size charge corrections, 22 runs: 2 to 3 s each on 4 vCPUs, summing to 52 s.", "Its runs, timed or not, include those on the perfect crystal, and the semilocal search for the defect's structures."]}}